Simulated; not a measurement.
{"formula": "Sr3RhPd", "space_group": "P2_1/c", "property": "electric field gradients and quadrupole couplings", "method": {"name": "r²SCAN", "program": "our DFT code", "known_error": "In our tests on 74 crystals, none a known magnet or with a U, 83 quadrupole couplings lay typically 10% from the measured ones, but small ones can be far off, and in four salts with nearly degenerate d orbitals Fe's Mössbauer splittings were mostly 1.6 to 3 times too large."}, "notes": ["The gradients are for atoms at rest. Vzz is the tensor's principal value of largest size. A coupling is the size of eQVzz/h, for the isotope's tabulated quadrupole moment Q (Stone, IAEA, INDC(NDS)-0833, 2021). A site's number counts its element's sites in the structure's order.", "The gradient at Pd is what is left of large parts that cancel. In our repeats of gradients over 0.3 × 10²¹ V/m² that passed our other checks, our DFT code's and VASP's sizes differed by over a quarter at 3 of 36 sites of Pd and 12 of 55 of Pt.", "The gradients are those of the magnetic state, whose order, uneven filling of the orbitals or slight distortion can give a site a gradient or an asymmetry that the structure's symmetry forbids. Where it makes a site's atoms differ, the largest is given. An NQR line leaves out the hyperfine field of that order, which would split it."], "caution": "Some of these results are doubtful; see the notes after them.", "values": {"sites": {"Sr1": {"Vzz_1e21_V_per_m2": 2.68, "asymmetry": 0.37, "isotope": "87Sr", "quadrupole_coupling_size_MHz": 19.8, "highest_NQR_line_MHz": 3.26}, "Sr2": {"Vzz_1e21_V_per_m2": 5.19, "asymmetry": 0.34, "isotope": "87Sr", "quadrupole_coupling_size_MHz": 38.3, "highest_NQR_line_MHz": 6.32}, "Sr3": {"Vzz_1e21_V_per_m2": -3.74, "asymmetry": 0.67, "isotope": "87Sr", "quadrupole_coupling_size_MHz": 27.6, "highest_NQR_line_MHz": 4.42}, "Rh": {"Vzz_1e21_V_per_m2": 2.7, "asymmetry": 0.81}, "Pd": {"Vzz_1e21_V_per_m2": -6.44, "asymmetry": 0.16, "Vzz_axis": "towards a neighbouring Pd", "isotope": "105Pd", "quadrupole_coupling_size_MHz": 103, "highest_NQR_line_MHz": 30.7}}}, "structure": {"cell": {"a": 9.572, "b": 7.755, "c": 8.943, "beta": 109.33}, "sites": [["Sr", "4e", 0.0501, 0.019, 0.217], ["Sr", "4e", 0.2875, 0.6605, 0.1133], ["Sr", "4e", 0.3423, 0.1964, 1.0075], ["Rh", "4e", 0.0585, 0.1513, 0.5373], ["Pd", "4e", 0.409, 0.5279, 0.8419]], "relaxed_in": "r²SCAN", "starting_structure": "a calculated one from the Alexandria database"}, "ground_state": {"method": "r²SCAN", "program": "our DFT code", "energy_above_hull_meV_per_atom": 45, "magnetic_order": "ferromagnetic", "kind_of_order_is_decided_in_this_method": false}, "notes_on_the_results": {"notes": ["By Löwdin's projections, Pd's d orbitals hold 9.49 electrons, and dxy + dx²−y² − (dxz + dyz)/2 − dz² is +0.02, with z along the axis of Vzz. These counts move charge from anions to cations, so they compare only between sites with like neighbours, and to about 0.03 electron. A positive imbalance makes Vzz more positive, but uneven p orbitals, which aren't counted, often outweigh it.", "At Sr1, Sr2, Sr3 and Rh, a coarser mesh of k-points may change the gradient by up to a quarter, or by 0.04 × 10²¹ V/m² where it is small.", "Where the asymmetry is near 1, Vzz's sign and axis say little.", "The remaining notes are on the crystal's structure and ground state.", "The magnetic order is undecided, since the lowest states are too close to rank with confidence. DFT often gives a metal weak moments that the real one lacks, so this one's may not be real."]}, "run_times": {"this_property": ["Our DFT code, r²SCAN single point with electric field gradients, 2 runs (20 atoms, spin-polarised): 2.5 min (336 k-points) and 3.1 min (150 k-points) on 16 vCPUs.", "Our DFT code, r²SCAN single point (20 atoms, 150 k-points, spin-polarised): 5.8 min on 16 vCPUs (Intel Xeon).", "Together these used 3.0 vCPU-hours."]}}